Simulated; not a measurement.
{"formula": "CoS2", "space_group": "Pa-3", "property": "relaxed structure and ground state", "method": {"name": "r²SCAN+D3", "program": "dft", "in_general": "The crystal is relaxed with density functional theory in a plane-wave PAW code, using r²SCAN+D3, with spin. That is r²SCAN, a meta-GGA functional, with the D3(BJ) correction for dispersion forces. DFT starts from a learned potential's guess (PET-MAD or PET-OMat) where that lies near the starting structure, and from the starting structure too where the guess goes far. A few collinear magnetic orders are tried wherever a moment survives, and the relaxation keeps the starting symmetry unless such an order lowers it. All this is at 0 K, for perfectly ordered crystals, without zero-point energy, spin–orbit coupling or a Hubbard U. D3 adds an attraction between pairs of atoms, whose strength goes by their elements and their numbers of neighbours. It is used with Becke–Johnson damping and without its three-body term. D4 has one, but its pair terms differ too, since they depend on charges and have other fitted numbers. In the binding between layers, chains or molecules, that difference outweighed the triples in about half of 38 crystals that we compared. For some elements the pairs' strength can change abruptly with the number of neighbours, which put steps of up to 75 meV per atom in the energies of their measured crystals as we scaled the cells. Such steps turned up with Cr, Mn, Fe, Co, Ni, Ge, Mo, Tc, Ru, Pd, In, Sn, W, Re, Tl and Pb, though seldom with some of them.", "caveats": ["The ground state's runs didn't search the filling of the open d or f shell, so a state of lower energy, perhaps with a gap, may have been missed."]}, "notes": ["The Co ions lie on a symmetry axis with their d level partly filled, and no run started from a Jahn–Teller distortion that alternates from ion to ion. So r²SCAN+D3 could have missed a gap that needs such a distortion, or an order of the orbitals or charges.", "The dispersion term of r²SCAN+D3 can change abruptly with an atom's number of neighbours. As we scaled measured crystals' cells, this put steps of up to 15 meV per atom in the energies of some with Co. We didn't check this crystal or its elements' references for such a step. One could make its cell and energy wrong."], "values": {"volume_Å3_per_atom": 13.82, "density_g_per_cm3": 4.93, "formation_energy_eV_per_atom": -0.51, "band_gap_eV": 0.0, "magnetic_order": "ferromagnetic", "net_spin_moment_μB_per_formula_unit": 1.0, "largest_atomic_spin_moment_μB": 1.03}, "structure": {"cell": {"a": 5.494}, "sites": [["Co", "4a", 0, 0, 0], ["S", "8c", 0.3899, 0.3899, 0.3899]], "relaxed_in": "r²SCAN+D3", "starting_structure": "a measured one from the Crystallography Open Database", "before_relaxation": {"space_group": "Pa-3", "cell": {"a": 5.538}, "sites": [["Co", "4a", 0, 0, 0], ["S", "8c", 0.3899, 0.3899, 0.3899]]}}, "measured": ["Measured at an unlisted temperature: a = 5.538 Å (Nowack et al., Acta Crystallographica B, 1991; COD 9007682). The relaxed volume is 2.4% smaller. In the measured cell, the relaxed fractional coordinates put every atom within 0.01 Å of its measured place."], "notes_on_the_results": {"notes": ["Relaxed CoS₂: space group Pa-3, 12 atoms in the primitive cell, 13.82 Å³ per atom, 4.93 g/cm³", "Neighbours: Co has 6 S at 2.31 Å [CoS₆ octahedron, angles 86 to 94°]. S has 1 S at 2.09 Å and 3 Co at 2.31 Å. The shortest Co–Co distance is 3.88 Å.", "Formation energy: −0.510 eV per atom, from ferromagnetic fcc Co (space group Fm-3m; r²SCAN+D3 puts this form 24 meV per atom lower than hcp Co) and orthorhombic S₈ (space group Fddd).", "Magnetism: ferromagnetic, with a net moment of 1.00 μB per formula unit (μ₀M = 0.281 T). The moments within atomic spheres, whose radii are about 0.4 of each atom's shortest bond and so grow with it, are Co 1.03 μB.", "This is the lowest state found from 13 collinear starts. On the structure relaxed from parallel spins, rougher runs with fewer k-points give the states these energies in meV per Co, by the share of Co–Co pairs that are opposed: parallel, 0; 1/3 at 3.88 Å and 1/3 at 5.49 Å, +58; 1/4 at 3.88 Å and half at 5.49 Å, +58; 2/3 at 3.88 Å and none at 5.49 Å, +90. With each relaxed and with the full k-points, the best other state of short period lies 74 meV per Co higher. An order that turns over less often, as with two layers up and two down, or unevenly, as with one spin in four, lies closer to parallel spins, at +50 meV per Co with the full k-points, but isn't counted as the best other state. At least one more order whose period is longer than the shortest in its direction lies closer too, and isn't counted either. The list leaves out further states, from +96 up.", "Band gap (r²SCAN+D3): none, so it is a metal. The density of states at the Fermi level, averaged over about 0.1 eV, is 0.32 per eV per atom. Its spin polarisation is 100%, in favour of the majority spin. It is a half-metal: the minority spin has a gap of 1.85 eV, with the Fermi level 1.30 eV above the gap's lower edge."]}, "run_times": {"this_calculation": ["r²SCAN+D3 single point, 6 runs (12 atoms): from 8 s (250 k-points, light settings) to 36 s (250 k-points, spin-polarised, light settings) on 4 vCPUs (Intel Xeon), summing to 2.5 min.", "r²SCAN+D3 single point, 13 runs (spin-polarised): from 9 s (12 atoms, 9×9×9 k-mesh) to 59 s (24 atoms, 294 k-points) on 16 vCPUs (AMD EPYC), summing to 5.4 min.", "r²SCAN+D3 relaxation, 3 runs (spin-polarised): from 32 s (12 atoms, 250 k-points, 6 steps) to 7.8 min (24 atoms, 144 k-points, 7 steps) on 16 vCPUs, summing to 10 min.", "r²SCAN+D3 single point with band energies, 2 runs (12 atoms, 9×9×9 k-mesh, spin-polarised): 14 s (bands at 18 k-points) and 17 s (bands at 98 k-points) on 16 vCPUs.", "s-dftd3, D3 dispersion energies at several volumes (12 atoms): 1 s on 4 vCPUs (AMD EPYC).", "Together these used 4.5 vCPU-hours."]}}